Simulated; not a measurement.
{"material": "V₃Pt on GaN(0001)", "family": "contacts to nitride semiconductors", "design": {"semiconductor": "GaN", "face": "(0001)", "contact": "V3Pt"}, "name": "V₃Pt on GaN(0001)", "semiconductor": "GaN", "semiconductor_face": "(0001)", "contact": "V3Pt", "contact_structure": "relaxed from COD 1538794", "contact_space_group": "Pm-3n", "spin": "none, so any magnetic order is left out", "terminating_element": null, "segregated_element": null, "method": "Periodic cells of alternating semiconductor and contact, each with two interfaces and its own orientation of the contact, which takes the strain. The learned potential PET-MAD chose each cell's endings and arrangement. Our DFT code then relaxed all but the semiconductor's middle in r²SCAN (PAW, 480 eV). A barrier joins r²SCAN's Fermi level to the bulk's HSE06 band edges through the electrostatic potential in that middle, with spin–orbit coupling in the valence edge. It is the named face's, and the interface energy is the mean of that face's and the opposite one's. The interface energy is against the bulk semiconductor and the strained contact, whose strain energy is the learned potential's, at the chemical potentials given, which are in the middle of any range that is left free, and against the pure element for any added atoms. That with no reservoir has each cell at the potentials that favour it least, of those that the two crystals allow. A relaxation has settled once its forces are under 0.12 eV/Å and the next step promises under 0.03 eV, or once they are under 0.35 eV/Å and two steps have gained under 0.03 eV.", "check_against_measurements": {"summary": "This method failed its comparison with measurements on such contacts. Against published electron barriers of 13 contacts on GaN and AlN, it was 1.16 eV off (root mean square), though studies of n-type and p-type layers differ by more than that among themselves. Within one study, the difference between two contacts was 1.00 eV off, which is worse than the 0.42 eV of predicting none. AlGaN₂, BN, most compounds and interface energies are unchecked. That comparison came before the search was made to favour stoichiometric faces, and a rerun of most of its cases was still worse than predicting none. The calculated gaps of GaN and AlN are 3.15 and 5.61 eV, against a measured 3.43 (Liu et al., MRS Proceedings) and 6.02 (Physical Review B 82, 075208, 2010). So these values are this method's, and aren't known to be a real contact's.", "properties": {}}, "notes": ["with one cell, the barrier is that of the arrangement found, and another search could give a different one", "on this polar face the barrier is rough, as the potential's slope in the semiconductor's middle is followed in a straight line to the face", "every interface is clean and at 0 K; the search lets the outer 3 to 4 Å of each crystal mix, which for a reactive metal can take up most or all of the contact, as that may be only 11 Å thick", "the search is short and can miss the lowest arrangement, and the barriers have no image lowering or band bending", "the k-mesh is shifted to leave out the zone's centre, so states at a band's very edge aren't sampled; a negative barrier means that the Fermi level lies in the band, and its size is rough", "VASP supplied the band edges' small steps from the k-mesh to the true extrema, and the spin–orbit shift", "in choosing the cells, any more or less N than a stoichiometric face has was priced at whichever end of the semiconductor's range of chemical potentials favours it least", "the search could add or remove outer atoms, so the element that meets the contact needn't be the one that usually ends this face"], "caution": "Some of these results are doubtful; see the notes after them.", "electron_barrier_eV": 0.54, "hole_barrier_eV": 2.61, "hse06_band_gap_eV": 3.15, "interface_energy_J_per_m2": 0.94, "interface_energy_with_no_reservoir_J_per_m2": 1.46, "values_are": "means over the cells", "cells_without_a_result": 0, "barrier_standard_error_eV": 0.27, "barrier_standard_error_is": "from the 0.27 eV by which such a contact's cells usually scatter", "chemical_potentials_against_the_elements_eV": {"Ga": -0.65, "N": -0.65, "V": -0.32, "Pt": -0.97}, "cells": [{"contact_face": "(111)", "contact_strains_percent": [-5.7, -5.7], "area_angstrom2": 35.2, "formula": "Ga32N35Pt9V28", "electron_barrier_eV": 0.54, "hole_barrier_eV": 2.61, "interface_energy_J_per_m2": 0.94, "rough_electron_barrier_at_the_opposite_face_eV": 1.0, "k_mesh": [6, 6, 1], "largest_force_eV_per_angstrom": 0.098, "relaxation_settled": true, "thickest_mixed_layer_angstrom": 0.7, "contact_atoms": 37, "contact_atoms_over_3.6_angstrom_from_the_semiconductors": 20, "structure_from_the_learned_potential": {"lattice_angstrom": [[6.377, 0.0, 0.0], [-3.188, 5.523, 0.0], [-1.117, -0.564, 35.561]], "species": ["Pt", "V", "V", "V", "Pt", "N", "V", "V", "V", "Pt", "N", "N", "N", "Ga", "Ga", "Ga", "Ga", "N", "N", "N", "N", "Ga", "Ga", "Ga", "Ga", "N", "N", "N", "N", "Ga", "Ga", "Ga", "Ga", "N", "N", "N", "N", "Ga", "Ga", "Ga", "Ga", "N", "N", "N", "N", "Ga", "Ga", "Ga", "Ga", "N", "N", "N", "N", "Ga", "Ga", "Ga", "Ga", "N", "N", "N", "N", "Ga", "Ga", "Ga", "Ga", "N", "Ga", "N", "Ga", "N", "Ga", "N", "Ga", "V", "N", "N", "V", "N", "V", "V", "Pt", "V", "V", "V", "Pt", "V", "V", "V", "Pt", "V", "V", "V", "Pt", "V", "V", "V", "Pt", "V", "V", "V", "Pt", "V", "V", "V"], "cartesian_positions_angstrom": [[0.056, 3.646, -14.96], [2.455, 4.239, -14.308], [-1.648, 5.366, -14.291], [-0.629, 1.223, -14.297], [3.169, 1.78, -13.669], [-0.262, 1.915, -12.63], [0.414, 5.165, -12.475], [-1.572, 3.29, -12.471], [1.294, 2.795, -12.392], [3.182, 5.454, -11.891], [0.049, 5.498, -10.647], [-1.62, 2.816, -10.596], [1.57, 2.717, -10.548], [3.206, 1.822, -10.055], [-1.64, 4.684, -10.048], [-0.064, 1.764, -10.031], [1.694, 4.608, -10.035], [3.195, 1.833, -8.11], [-1.597, 4.626, -8.101], [1.618, 4.602, -8.095], [-0.014, 1.828, -8.084], [1.597, 2.749, -7.472], [4.776, 2.771, -7.466], [3.201, 0.003, -7.461], [0.005, 0.005, -7.423], [0.002, 0.0, -5.493], [4.782, 2.766, -5.518], [0.005, 5.521, -5.516], [1.595, 2.759, -5.522], [1.595, 4.597, -4.863], [3.19, 1.842, -4.868], [-1.589, 4.602, -4.861], [-0.0, 1.847, -4.864], [1.594, 4.602, -2.917], [3.188, 1.841, -2.917], [-1.594, 4.602, -2.917], [0.0, 1.841, -2.917], [0.0, 0.0, -2.277], [4.783, 2.761, -2.277], [0.0, 5.522, -2.277], [1.594, 2.761, -2.277], [0.0, 0.0, -0.32], [4.783, 2.761, -0.32], [0.0, 5.522, -0.32], [1.594, 2.761, -0.32], [1.594, 4.602, 0.32], [3.188, 1.841, 0.32], [-1.594, 4.602, 0.32], [0.0, 1.841, 0.32], [1.594, 4.602, 2.277], [3.188, 1.841, 2.277], [-1.594, 4.602, 2.277], [0.0, 1.841, 2.277], [0.0, 0.0, 2.917], [4.783, 2.761, 2.917], [0.0, 5.522, 2.917], [1.594, 2.761, 2.917], [-0.011, -0.001, 4.891], [4.785, 2.75, 4.867], [0.003, 5.525, 4.882], [1.593, 2.768, 4.903], [1.584, 4.61, 5.52], [3.196, 1.844, 5.508], [-1.594, 4.59, 5.459], [-0.005, 1.842, 5.501], [-1.594, 4.567, 7.38], [3.096, -0.002, 8.146], [3.209, 1.84, 7.467], [-3.12, 5.497, 8.053], [1.585, 4.61, 7.588], [1.611, 2.731, 8.075], [0.009, 1.828, 7.495], [4.798, 2.785, 8.195], [1.454, 4.839, 10.198], [-2.982, 5.384, 10.086], [1.583, 2.722, 10.154], [-0.372, 1.817, 10.59], [4.089, 1.256, 10.521], [2.129, 0.821, 10.525], [3.526, 3.121, 10.603], [-0.751, 4.102, 11.765], [-3.013, 5.254, 12.137], [1.575, 3.309, 12.206], [4.295, 0.695, 12.383], [2.043, 1.123, 13.269], [3.837, 3.124, 13.726], [-0.402, 1.847, 13.734], [-0.236, 4.358, 14.146], [2.153, 4.902, 14.519], [3.707, 1.248, 15.341], [-1.887, 5.37, 15.42], [1.352, 2.554, 15.328], [-1.082, 3.035, 16.146], [0.6, 4.903, 16.835], [-0.311, 0.682, 16.777], [2.873, 3.54, 16.8], [2.112, 1.206, 17.555], [0.461, 3.03, 18.325], [4.514, 1.71, 18.376], [-1.834, 4.37, 18.339], [2.121, 4.871, 19.016], [0.543, 1.197, 19.719], [2.903, 2.551, 19.782], [-0.308, 5.376, 19.737]]}, "structure_relaxed_in_r2scan": {"lattice_angstrom": [[6.377, 0.0, 0.0], [-3.188, 5.523, 0.0], [-1.093, -0.538, 35.543]], "species": ["Pt", "V", "V", "V", "Pt", "N", "V", "V", "V", "Pt", "N", "N", "N", "Ga", "Ga", "Ga", "Ga", "N", "N", "N", "N", "Ga", "Ga", "Ga", "Ga", "N", "N", "N", "N", "Ga", "Ga", "Ga", "Ga", "N", "N", "N", "N", "Ga", "Ga", "Ga", "Ga", "N", "N", "N", "N", "Ga", "Ga", "Ga", "Ga", "N", "N", "N", "N", "Ga", "Ga", "Ga", "Ga", "N", "N", "N", "N", "Ga", "Ga", "Ga", "Ga", "N", "Ga", "N", "Ga", "N", "Ga", "N", "Ga", "V", "N", "N", "V", "N", "V", "V", "Pt", "V", "V", "V", "Pt", "V", "V", "V", "Pt", "V", "V", "V", "Pt", "V", "V", "V", "Pt", "V", "V", "V", "Pt", "V", "V", "V"], "cartesian_positions_angstrom": [[0.03, 3.647, -14.934], [2.419, 4.256, -14.265], [-1.678, 5.376, -14.315], [-0.678, 1.237, -14.258], [3.111, 1.777, -13.734], [-0.297, 1.9, -12.574], [0.393, 5.182, -12.518], [-1.529, 3.318, -12.512], [1.267, 2.804, -12.429], [3.148, 5.417, -11.851], [0.052, 5.506, -10.656], [-1.61, 2.824, -10.598], [1.546, 2.723, -10.555], [3.2, 1.844, -10.088], [-1.637, 4.678, -10.06], [-0.071, 1.759, -10.038], [1.669, 4.595, -10.031], [3.193, 1.837, -8.111], [-1.598, 4.628, -8.097], [1.616, 4.603, -8.086], [-0.012, 1.824, -8.077], [1.596, 2.747, -7.478], [4.775, 2.771, -7.478], [3.198, 0.007, -7.47], [0.005, 0.003, -7.421], [-0.001, 0.001, -5.483], [4.779, 2.768, -5.515], [0.002, 5.524, -5.512], [1.592, 2.761, -5.516], [1.59, 4.599, -4.87], [3.187, 1.844, -4.875], [-1.591, 4.603, -4.868], [-0.004, 1.848, -4.872], [1.594, 4.602, -2.917], [3.188, 1.841, -2.917], [-1.594, 4.602, -2.917], [0.0, 1.841, -2.917], [0.0, 0.0, -2.277], [4.783, 2.761, -2.277], [0.0, 5.522, -2.277], [1.594, 2.761, -2.277], [0.0, 0.0, -0.32], [4.783, 2.761, -0.32], [0.0, 5.522, -0.32], [1.594, 2.761, -0.32], [1.594, 4.602, 0.32], [3.188, 1.841, 0.32], [-1.594, 4.602, 0.32], [0.0, 1.841, 0.32], [1.594, 4.602, 2.277], [3.188, 1.841, 2.277], [-1.594, 4.602, 2.277], [0.0, 1.841, 2.277], [0.0, 0.0, 2.917], [4.783, 2.761, 2.917], [0.0, 5.522, 2.917], [1.594, 2.761, 2.917], [-0.011, -0.005, 4.879], [4.786, 2.746, 4.858], [0.006, 5.519, 4.872], [1.592, 2.766, 4.891], [1.587, 4.606, 5.534], [3.196, 1.837, 5.511], [-1.593, 4.586, 5.473], [-0.006, 1.837, 5.512], [-1.59, 4.561, 7.387], [3.102, -0.005, 8.165], [3.208, 1.834, 7.453], [-3.114, 5.494, 8.072], [1.594, 4.606, 7.559], [1.612, 2.728, 8.065], [0.01, 1.822, 7.483], [4.797, 2.776, 8.206], [1.45, 4.801, 10.242], [-2.993, 5.416, 10.079], [1.596, 2.74, 10.129], [-0.392, 1.871, 10.606], [4.088, 1.249, 10.565], [2.133, 0.861, 10.541], [3.585, 3.12, 10.626], [-0.783, 4.144, 11.757], [-3.04, 5.274, 12.129], [1.59, 3.366, 12.189], [4.272, 0.749, 12.411], [2.01, 1.13, 13.294], [3.814, 3.172, 13.736], [-0.402, 1.855, 13.756], [-0.224, 4.357, 14.125], [2.143, 4.932, 14.535], [3.672, 1.248, 15.316], [-1.894, 5.4, 15.483], [1.32, 2.58, 15.364], [-1.114, 3.037, 16.136], [0.562, 4.911, 16.836], [-0.343, 0.712, 16.819], [2.878, 3.562, 16.776], [2.105, 1.245, 17.597], [0.446, 3.075, 18.287], [4.502, 1.734, 18.418], [-1.865, 4.402, 18.35], [2.09, 4.892, 19.014], [0.501, 1.233, 19.726], [2.906, 2.608, 19.804], [-0.301, 5.358, 19.735]]}}], "notes_on_the_results": {"notes": ["in cell 1 the two interfaces together hold much more N than the semiconductor's formula gives, as the search could add and remove atoms; a real contact with less N to draw on could have another barrier", "the search could add or remove atoms at the chemical potentials given, as if from a reservoir, and the interface energy includes what that gained; had the two crystals been their only source, with pure elements left over, the same cells would give 1.46 J/m², or less if those elements reacted in turn"]}, "run_times": ["structure search with the learned potential PET-MAD (104 atoms): 547 s on 16 vCPUs (AMD EPYC).", "r²SCAN relaxation in our DFT code (104 atoms): 138 s on 16 vCPUs (AMD EPYC).", "r²SCAN single point in our DFT code (104 atoms): 786 s on 16 vCPUs (AMD EPYC)."]}